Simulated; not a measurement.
{"formula": "La2AlSi", "space_group": "P2_1/m", "property": "plasma frequency and Fermi velocity", "method": {"name": "r²SCAN", "program": "The DFT code and BoltzTraP2 26.3.1", "known_error": "In our tests on 28 metals, its plasma frequencies missed the measured ones by 13% in the median and were mostly too high, most of all in the magnets Fe and FeSn, at 1.7 and 2.6 times the measured."}, "notes": ["BoltzTraP2 interpolated the bands from 972 irreducible k-points. The sums over the Fermi surface are at 300 K, without spin–orbit coupling. The plasma frequency is Drude's, unscreened. All electrons are taken to have one mean free path λ, which isn't calculated. Correlations that make electrons heavier are left out.", "These are the figures of the magnetic order that is given, and can change much with that order.", "The remaining notes are on the crystal's structure and ground state.", "r²SCAN can give a metal moments that are too large, or that the real one lacks, and can choose the wrong order."], "structure": {"cell": {"a": 6.234, "b": 4.164, "c": 9.024, "beta": 108.07}, "sites": [["La", "2e", 0.2076, 0.25, 0.4256], ["La", "2e", 0.7178, 0.25, 0.9317], ["Al", "2e", 0.6532, 0.25, 0.2806], ["Si", "2e", 0.1507, 0.25, 0.7852]], "relaxed_in": "r²SCAN", "starting_structure": "a calculated one from the Alexandria database"}, "values": {"plasma_frequency_eV": 2.07, "rms_fermi_velocity_1e5_m_per_s": 3.35, "resistivity_times_mean_free_path_1e-16_ohm_m2": 40.8, "lowest_plasma_frequency_eV": 0.92, "highest_plasma_frequency_eV": 2.94, "resistivity_times_mean_free_path_along_best_axis_1e-16_ohm_m2": 21.8, "resistivity_times_mean_free_path_along_worst_axis_1e-16_ohm_m2": 194}, "ground_state": {"method": "r²SCAN", "program": "dft", "energy_above_hull_meV_per_atom": 0, "magnetic_order": "antiferromagnetic"}, "notes_on_the_results": {"notes": ["The plasma frequency is 2.94 eV along b, 1.85 at 3° from a and 0.92 at 3° from the normal to the ab plane, with a root mean square of 2.07. On their own k-mesh, these sums have 0.41 states per eV and atom at the Fermi level.", "The resistivity times λ is 21.8 × 10⁻¹⁶ Ω m² along b, 44.6 at 2° from a and 194 at 2° from the normal to the ab plane, with a harmonic mean of 40.8."]}, "run_times": {"this_property": ["r²SCAN single point with band energies, 8 runs (16 atoms, 210 k-points, spin-polarised): from 62 s (bands at 50 k-points) to 2.0 min (bands at 486 k-points) on 16 vCPUs (AMD EPYC), summing to 13 min.", "BoltzTraP2, band interpolation and Boltzmann transport, 4 runs (16 atoms, 16 bands): from 4 s (50 irreducible k-points) to 10 s (972 irreducible k-points) on 4 vCPUs (AMD EPYC), summing to 24 s.", "Together these used 3.4 vCPU-hours."]}}